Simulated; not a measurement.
{"formula": "EuCuSeF", "space_group": "P4/nmm", "property": "phonon spectrum", "method": {"name": "harmonic phonons by finite displacements in r²SCAN", "program": "The DFT code for the forces and phonopy 4.13 for the interpolation, with our own scripts for the force constants and sums", "known_error": "In our tests of r²SCAN on magnetic insulators, mostly with a U, the highest optical frequency at Γ, without any longitudinal shift, was typically 1% from the measured one and at worst 35% (17 crystals), and the entropy, which lacks the spins' part, up to 22% too low (4)."}, "notes": ["The force constants are from frozen waves at 6 distinct wavevectors, on a superlattice that is at least 8 Å across.", "The LO–TO splitting is from Born charges and ε∞ found by perturbation theory with PBEsol+U, on the crystal as relaxed in PBEsol+U, with a U of 8.8 eV on Eu, so the longitudinal modes and the highest frequency are less sure than the rest.", "The optical frequencies at Γ are without the shift of the longitudinal modes.", "On a superlattice under 10 Å across the displacements may be off by 5% or more, since it has few of the long waves on which they rest.", "The sums over the modes are given whether or not the crystal survives to each temperature, and leave out anharmonicity, thermal expansion and the spins' part.", "An instability between the calculated wavevectors could be missed, as could a weak one to a uniform strain.", "The Debye temperature is that of a Debye spectrum with the same mean frequency, and can lie far from the usual one, which rests on the sound waves.", "The dispersion's lines are in the reciprocal axes of the conventional cell, and run from Γ up to the wave that doubles the primitive cell. A point with * is interpolated, which is least sure for the lowest branches, and can make a real mode imaginary. At ζ = 0 the longitudinal modes have their shift for that direction. On a superlattice under 10 Å across, a low mode with * can be off by half or more, as one was in our test of HfVGe.", "The remaining notes are on the crystal's structure and ground state.", "r²SCAN can make the volume of a compound of divalent Eu 5% too small.", "r²SCAN puts europium's filled 4f states too high, so the real gap may be much wider than r²SCAN's.", "r²SCAN can choose the wrong magnetic order, or give one to a crystal that really has none."], "caution": "The crystal's structure or ground state is in some doubt; see the notes after the results.", "structure": {"origin_choice": 2, "cell": {"a": 4.016, "c": 8.786}, "sites": [["Eu", "2c", 0.25, 0.25, 0.3337], ["Cu", "2a", 0.75, 0.25, 0], ["Se", "2c", 0.25, 0.25, 0.8285], ["F", "2b", 0.75, 0.25, 0.5]], "relaxed_in": "r²SCAN", "starting_structure": "a calculated one from the Materials Project"}, "values": {"has_imaginary_modes": false, "highest_frequency_cm-1": 366, "optical_frequencies_at_gamma_cm-1": [45, 45, 69, 69, 87, 89, 89, 100, 124, 124, 129, 142, 162, 162, 174, 219, 219, 236, 288, 299, 299], "highest_longitudinal_frequency_at_gamma_cm-1": 366, "frequencies_at_zone_boundary_cm-1": {"Z": [25, 25, 44, 44, 61, 62, 68, 68, 86, 86, 100, 124, 124, 135, 162, 162, 166, 173, 219, 219, 235, 299, 299, 362], "X": [51, 51, 57, 57, 79, 79, 81, 81, 86, 86, 128, 128, 141, 141, 158, 158, 178, 178, 249, 249, 262, 262, 277, 277], "R": [52, 52, 65, 65, 70, 70, 78, 78, 83, 83, 132, 132, 141, 141, 155, 155, 180, 180, 249, 249, 262, 262, 278, 278], "M": [54, 54, 74, 74, 81, 81, 83, 83, 93, 93, 128, 128, 164, 164, 171, 171, 176, 176, 199, 199, 244, 244, 320, 320], "A": [56, 56, 76, 76, 81, 81, 81, 81, 90, 90, 129, 129, 167, 167, 171, 171, 173, 173, 199, 199, 244, 244, 319, 319]}, "dispersion_cm-1": {"(ζ, 0, 0)": {"ζ = 0": [0, 0, 0, 45, 45, 69, 69, 87, 89, 89, 100, 124, 129, 142, 149, 162, 162, 174, 219, 236, 254, 288, 299, 299], "ζ = 1/8*": [19, 21, 40, 47, 54, 68, 69, 78, 88, 98, 101, 125, 127, 144, 153, 160, 164, 172, 222, 238, 258, 279, 297, 298], "ζ = 1/4*": [35, 45, 49, 63, 65, 71, 72, 76, 86, 93, 117, 121, 129, 149, 156, 158, 169, 173, 232, 242, 262, 265, 289, 292], "ζ = 3/8*": [46, 52, 59, 60, 65, 75, 78, 83, 88, 93, 119, 129, 134, 149, 154, 159, 176, 177, 247, 247, 252, 271, 277, 285], "ζ = 1/2": [51, 51, 57, 57, 79, 79, 81, 81, 86, 86, 128, 128, 141, 141, 158, 158, 178, 178, 249, 249, 262, 262, 277, 277]}, "(ζ, ζ, 0)": {"ζ = 0": [0, 0, 0, 45, 45, 69, 69, 87, 89, 89, 100, 124, 129, 142, 149, 162, 162, 174, 219, 236, 254, 288, 299, 299], "ζ = 1/8*": [28, 31, 50, 55, 56, 69, 70, 73, 91, 94, 103, 125, 134, 145, 154, 162, 163, 171, 215, 242, 265, 271, 287, 302], "ζ = 1/4*": [52, 55, 58, 61, 71, 71, 75, 83, 93, 108, 108, 119, 149, 152, 162, 166, 169, 170, 209, 249, 250, 256, 290, 309], "ζ = 3/8*": [53, 54, 72, 73, 76, 79, 79, 88, 88, 101, 122, 128, 159, 160, 169, 171, 172, 172, 202, 218, 244, 247, 311, 316], "ζ = 1/2": [54, 54, 74, 74, 81, 81, 83, 83, 93, 93, 128, 128, 164, 164, 171, 171, 176, 176, 199, 199, 244, 244, 320, 320]}, "(0, 0, ζ)": {"ζ = 0": [0, 0, 0, 45, 45, 69, 69, 89, 89, 96, 100, 124, 124, 129, 162, 162, 164, 174, 219, 219, 236, 299, 299, 366], "ζ = 1/8*": [9, 9, 16, 45, 45, 68, 68, 89, 89, 94, 100, 124, 124, 130, 162, 162, 164, 174, 219, 219, 236, 299, 299, 365], "ζ = 1/4*": [17, 17, 32, 45, 45, 68, 68, 86, 88, 88, 100, 124, 124, 132, 162, 162, 165, 174, 219, 219, 235, 299, 299, 364], "ζ = 3/8*": [22, 22, 44, 44, 48, 68, 68, 75, 87, 87, 100, 124, 124, 134, 162, 162, 166, 173, 219, 219, 235, 299, 299, 363], "ζ = 1/2": [25, 25, 44, 44, 61, 62, 68, 68, 86, 86, 100, 124, 124, 135, 162, 162, 166, 173, 219, 219, 235, 299, 299, 362]}}, "density_of_states": {"bin_width_cm-1": 20, "percent_of_modes": [0, 2, 10, 17, 12, 3, 8, 10, 13, 0, 3, 3, 9, 3, 4, 4, 0, 0]}, "mean_frequency_cm-1": 145, "mean_frequency_by_element_cm-1": {"Eu": 98, "Cu": 88, "Se": 139, "F": 254}, "debye_temperature_of_the_mean_frequency_K": 278, "widest_gap_cm-1": 19, "branch_groups": [{"branches": 18, "range_cm-1": [0, 180], "kinetic_energy_percent": {"Cu": 33, "Se": 33, "Eu": 32}}, {"branches": 6, "range_cm-1": [199, 366], "kinetic_energy_percent": {"F": 95}}], "zero_point_energy_meV_per_atom": 26.9, "vibrational_free_energy_meV_per_atom": {"50 K": 26, "100 K": 20, "200 K": -3, "298 K": -38, "600 K": -188, "1000 K": -447}, "vibrational_entropy_J_per_K_mol_atoms": {"50 K": 5.8, "100 K": 15.3, "200 K": 29.3, "298 K": 38.6, "600 K": 55.5, "1000 K": 68.2}, "isochoric_heat_capacity_J_per_K_mol_atoms": {"50 K": 9.9, "100 K": 17.4, "200 K": 22.4, "298 K": 23.7, "600 K": 24.6, "1000 K": 24.8}, "isochoric_specific_heat_at_298_K_J_per_g_K": 0.302, "mean_on_site_force_constant_N_per_m": {"Eu": 101, "Cu": 35, "Se": 100, "F": 75}, "rms_displacement_along_one_axis_at_298_K_Å": {"Eu": 0.094, "Cu": 0.155, "Se": 0.104, "F": 0.104}, "rms_displacement_along_one_axis_at_0_K_Å": {"Eu": 0.037, "Cu": 0.06, "Se": 0.044, "F": 0.062}, "rms_displacement_by_axis_at_298_K_Å": {"Eu": {"c": 0.102, "perpendicular to c": 0.09}, "Cu": {"c": 0.131, "perpendicular to c": 0.166}, "Se": {"c": 0.109, "perpendicular to c": 0.101}, "F": {"c": 0.111, "perpendicular to c": 0.1}}}, "ground_state": {"method": "r²SCAN", "program": "dft", "energy_above_hull_meV_per_atom": 42, "magnetic_order": "ferromagnetic", "kind_of_order_is_decided_in_this_method": false}, "notes_on_the_results": {"notes": ["The zone's boundary is listed only where a wave doubles the cell. The softest mode there has 47% of its kinetic energy on Eu, 26% on Cu and 21% on Se, and moves the atoms mostly perpendicular to c. Cu moves furthest.", "The forces are those of its calculated ferromagnetic order at 0 K.", "The remaining notes are on the crystal's structure and ground state.", "Going by its formulas, the lowest mixture of competing phases holds more trivalent Eu than the crystal does. r²SCAN binds that ion too weakly, and so puts the crystal too low against that mixture.", "The magnetic order is undecided, since the lowest states are too close to rank with confidence.", "The gap depends on the order: in r²SCAN and on the same k-points, another state, with opposed spins and no net moment, has a gap that is 0.15 eV wider."]}, "run_times": {"this_property": ["r²SCAN single point (8 atoms, 512 k-points, spin-polarised): 41 s on 4 vCPUs (AMD EPYC).", "r²SCAN single point, 23 runs (spin-polarised): from 44 s (8 atoms, 512 k-points) to 2.2 min (16 atoms, 256 k-points) on 16 vCPUs (AMD EPYC), summing to 31 min.", "PBEsol+U single point, 2 runs (8 atoms, spin-polarised): 10 s (64 k-points) and 10 s (294 k-points) on 4 vCPUs (AMD EPYC).", "PBEsol+U relaxation (8 atoms, 64 k-points, spin-polarised, 5 steps): 12 s on 4 vCPUs (AMD EPYC).", "PBEsol+U single point with band energies, 2 runs (8 atoms, 294 k-points, spin-polarised): 12 s (bands at 3 k-points) and 17 s (bands at 63 k-points) on 4 vCPUs (AMD EPYC).", "PBEsol+U DFPT permittivity and Born charges with their ground state (8 atoms, 192 k-points, 500-point k-mesh for the density and further k-points of its own for the field's response, spin-polarised): 89 s on 16 vCPUs (AMD EPYC).", "phonopy, phonon spectrum and thermal properties from given force constants (8 atoms): 2 s on 4 vCPUs (AMD EPYC).", "phonopy, phonon density of states from given force constants (8 atoms): 2 s on 4 vCPUs (AMD EPYC).", "phonopy, phonon dispersion from given force constants (8 atoms): 2 s on 4 vCPUs (AMD EPYC).", "Together these used 8.8 vCPU-hours."]}}